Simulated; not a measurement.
{"formula": "TmFe4Si2", "space_group": "Pnnm", "property": "magnetic ground state among collinear orders", "method": {"name": "r²SCAN", "program": "our DFT code", "known_error": "On metals of V to Ni other than oxides and halides in our tests, it told rightly whether a magnet has a net moment or is an antiferromagnet in 82 of 96, made strong magnets' net moments 14% too large on average, and gave moments to 13 of 22 that have no magnetic order. Its competing phases and elements may have used one too. Put on one zero, their energies agreed within 0.13 meV per atom in nine of ten, but about one magnetic run in fifty ended in another state."}, "notes": ["The moments are spins alone, and a site's is that within a sphere whose radius is about 0.4 of its atom's shortest bond.", "A label such as Fe1 counts that element's sites, in the structure's order.", "The polarisation is averaged over about 0.1 eV.", "Moments that are too large can reverse the polarisation's sign, as they do in iron.", "Tm is calculated as trivalent, with its 4f electrons held in the core, so their moment and levels are left out. Its PAW file is pslibrary's, regenerated with an added f projector that was set by agreement with VASP.", "r²SCAN puts the magnetic metals Cr, Fe and Co too low in energy beside many of their compounds, so one that has been made can seem unstable, most of all where that element is among its competing phases.", "In our tests r²SCAN made most magnetic metals' net moments too large, a few by over half. A weak moment can be several times too large, and even a large one may not be real."], "caution": "Some of these results are doubtful; see the notes after them.", "values": {"magnetic_order_without_4f_moments": "ferromagnetic", "kind_of_order_is_decided_in_this_method": false, "net_moment_without_4f_moments_μB_per_formula_unit": 9.02, "magnetisation_without_4f_moments_T": 1.08, "site_moments_without_4f_moments_μB": {"Tm": -0.1, "Fe1": 2.53, "Fe2": 2.33, "Si": -0.07}, "spin_polarisation_at_fermi_level_percent_without_4f_moments": 33, "list_of_orders_from_another_structure_or_filling": [{"order": "spins opposed in all of the Fe–Fe pairs at 2.50 Å, none at 2.55 Å, half at 2.64 Å and all at 4.36 Å", "energy_meV_per_magnetic_atom": -22}, {"order": "parallel spins", "energy_meV_per_magnetic_atom": 0}, {"order": "spins opposed in all of the Fe–Fe pairs at 2.50 Å, none at 2.55 Å, half at 2.64 Å and none at 4.36 Å", "energy_meV_per_magnetic_atom": 10.0}, {"order": "spins opposed in none of the Fe–Fe pairs at 2.50 Å, half at 2.55 Å, none at 2.64 Å and half at 4.36 Å", "energy_meV_per_magnetic_atom": 40}]}, "structure": {"cell": {"a": 6.478, "b": 7.535, "c": 3.992}, "sites": [["Tm", "2a", 0, 0, 0], ["Fe", "4g", 0.1467, 0.3762, 0], ["Fe", "4g", 0.4402, 0.1524, 0], ["Si", "4g", 0.2477, 0.6842, 0]], "relaxed_in": "r²SCAN", "starting_structure": "a calculated one from the Materials Project"}, "ground_state": {"method": "r²SCAN", "program": "our DFT code", "energy_above_hull_meV_per_atom": 12}, "notes_on_the_results": {"notes": ["By their coarse meshes of k-points, the list's energies can be several meV off.", "The runs in the list of orders had another structure, spin state or filling of the orbitals than the ground state, so their energies don't measure the coupling of its spins.", "The crystal's relaxation began in space group P4_2/mnm with 14 atoms in the primitive cell, and didn't keep that symmetry.", "The magnetic order is undecided, since the lowest states are too close to rank with confidence. One of them has opposed spins and no net moment, and the values are for another.", "This is the lowest state found from 29 collinear starts. The list's distances and energies, per Fe, are from rougher runs with fewer k-points, on one structure from earlier in the search, far from the final one. With the two compared states relaxed and with the full k-points, the best other state lies 0.8 meV per Fe higher. The list leaves out further states, from +48 up.", "Parallel spins gain 52 meV per Fe by a distortion that changes the crystal's symmetry, to which an opposed order led, and the comparison allows for that."]}}